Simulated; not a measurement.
{"series": "Splitting the dimer of Zn(NEt2)Z, in the gas", "what_changes": "the ligand Z", "about": "These values are gathered from the members' own records, and the series may have further members that aren't given here. A pair of members is compared in the methods that have both. The methods disagree on it if two put it in opposite orders, each by more than any stated margin, and it's otherwise too close to tell if one is within that margin. Signs are counted likewise. A percentage is null where the mean size is within the margin. Agreement between methods doesn't show that they're right.", "quantities": [{"quantity": "the reaction's enthalpy at 298 K, in kJ/mol", "methods_and_checks": ["Single points, in Gaussian bases, on PBE0-D3(BJ) structures, with shared vibrational and spin–orbit terms. CCSD(T) is in a triple-zeta basis, with MP2's correction to quadruple zeta. A member may never have been made. The check that follows covers only the members that are marked as within it. On 20 measured enthalpies of splitting dimers (halides of Li, Na, K, Al, Ga, In, Sn and Fe, and Al2Me6), ωB97M-V is off by a mean of 5 kJ/mol (3.1%), and passes the marks that were set beforehand."], "members": [{"member": "ZnH(NEt2) (Z = H)", "note": "The dimer is bridged by 2 NEt2. ωB97M-V's reaction energy is 26 kJ/mol below CCSD(T)'s 159 (both electronic), so the main value is unsure.", "ωB97M-V": 127.3, "PBE0-D3(BJ)": 124.0, "r²SCAN-D4": 121.7, "ωB97M(2)": 132.4, "CCSD(T)": 153.5}, {"member": "ZnMe(NEt2) (Z = Me)", "note": "The dimer is bridged by 2 NEt2.", "ωB97M-V": 117.9, "PBE0-D3(BJ)": 114.1, "r²SCAN-D4": 110.2, "ωB97M(2)": 121.8, "CCSD(T)": 142.2}, {"member": "ZnCl(NEt2) (Z = Cl)", "note": "The dimer is bridged by 2 NEt2. ωB97M-V's reaction energy is 27 kJ/mol below CCSD(T)'s 203 (both electronic), so the main value is unsure.", "ωB97M-V": 167.0, "PBE0-D3(BJ)": 165.4, "r²SCAN-D4": 162.1, "ωB97M(2)": 173.3, "CCSD(T)": 194.0}, {"member": "Zn(NEt2)2 (Z = NEt2, diethylamido)", "note": "The dimer is bridged by 2 NEt2.", "ωB97M-V": 143.5, "PBE0-D3(BJ)": 137.4, "r²SCAN-D4": 129.6, "ωB97M(2)": 145.9}], "agreement": {"margin": 4.0, "all methods": {"on_each_member's_sign": {"agree": 4, "disagree": 0}, "on_each_pair's_order": {"agree": 6, "disagree": 0}}, "PBE0-D3(BJ) against ωB97M-V": {"on_each_member's_sign": {"agree": 4, "disagree": 0}, "on_each_pair's_order": {"agree": 6, "disagree": 0}, "mean_difference": -3.7, "mean_absolute_difference_as_percent_of_the_mean_size": 2.7, "mean_absolute_difference_in_changes_between_members_as_percent_of_their_mean_size": 8.6}, "r²SCAN-D4 against ωB97M-V": {"on_each_member's_sign": {"agree": 4, "disagree": 0}, "on_each_pair's_order": {"agree": 6, "disagree": 0}, "mean_difference": -8.03, "mean_absolute_difference_as_percent_of_the_mean_size": 5.8, "mean_absolute_difference_in_changes_between_members_as_percent_of_their_mean_size": 17.8}, "ωB97M(2) against ωB97M-V": {"on_each_member's_sign": {"agree": 4, "disagree": 0}, "on_each_pair's_order": {"agree": 6, "disagree": 0}, "mean_difference": 4.43, "mean_absolute_difference_as_percent_of_the_mean_size": 3.2, "mean_absolute_difference_in_changes_between_members_as_percent_of_their_mean_size": 7.9}, "CCSD(T) against ωB97M-V": {"on_each_member's_sign": {"agree": 3, "disagree": 0}, "on_each_pair's_order": {"agree": 3, "disagree": 0}, "mean_difference": 25.8, "mean_absolute_difference_as_percent_of_the_mean_size": 18.8, "mean_absolute_difference_in_changes_between_members_as_percent_of_their_mean_size": 5.5}}}]}